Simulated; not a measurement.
{"formula": "K3SeBrF6", "space_group": "P4/mbm", "property": "band gap", "method": {"name": "HSE06, without phonons or spin–orbit coupling, but for the values that name the coupling", "program": "dft", "known_error": "In our tests on crystals other than halides to which it gave 4 to 6 eV, HSE06 missed 14 measured band gaps by 0.4 eV on average, nearly always too narrow, and 28 edges of absorption by as much, either way."}, "values": {"band_gap_eV": 5.46, "gap_type": "indirect", "valence_top_at": "Z", "conduction_bottom_at": "M", "least_direct_gap_eV": 5.51, "least_direct_gap_at": "M", "band_gap_with_spin_orbit_eV": 5.41}, "structure": {"cell": {"a": 8.358, "c": 6.123}, "sites": [["K", "2a", 0, 0, 0], ["K", "4h", 0.1647, 0.6647, 0.5], ["Se", "2d", 0, 0.5, 0], ["Br", "2b", 0, 0, 0.5], ["F", "4g", 0.1643, 0.6643, 0], ["F", "8k", 0.3877, 0.8877, 0.2346]], "relaxed_in": "r²SCAN", "starting_structure": "a calculated one from the Open Quantum Materials Database"}, "ground_state": {"method": "r²SCAN", "program": "dft", "energy_above_hull_meV_per_atom": 51, "band_gap_eV": 4.49, "magnetic_order": "none"}, "notes_on_the_results": {"notes": ["The gap with spin–orbit coupling is HSE06's, less the 0.05 eV that the coupling takes from the gap in r²SCAN on this structure."]}, "run_times": {"this_property": ["HSE06 single point with band energies (22 atoms, 3×3×3 k-mesh, bands at 5 k-points): 28 s on 16 vCPUs (Intel Xeon).", "r²SCAN+SOC single point with band energies (22 atoms, 24 k-points, with a search for the band edges over many further k-points): 32 s on 16 vCPUs (Intel Xeon).", "Together these used 16 vCPU-minutes.", "Of these, the runs added for a study of the band edges with spin–orbit coupling (methods run: r²SCAN+SOC) used 8.5 vCPU-minutes.", "A calculation may also rest on runs that weren't added for it."]}}